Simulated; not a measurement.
{"fragment": "BHN(C(CH3)(NCH3))(CH3)", "formula": "BC4H10N2", "face": "Ir(111)", "about": "Part of a network of reactions for the thermal atomic layer deposition of Ir on itself. The slab was cut from the crystal at rev-vdW-DF2's lattice (a = 3.859 Å), and is 11.1 Å thick, with its lowest 67% of atoms held. In rev-vdW-DF2's tests of this slab with Cl, CO and an adatom, a finer k-mesh than the energies' moved an energy of adsorption by up to 0.02 eV (1.0%), a wider cell (where the site was the same) by 0.05 eV (2.3%), and more held layers by 0.06 eV (2.9%), where the percentages are of those energies' mean size.", "method": "Plane-wave PAW DFT. rev-vdW-DF2 made the structures and vibrations, from starts that learned potentials proposed, and r²SCAN+rVV10, optB88-vdW and RPBE are single points on those structures. optB88-vdW is close kin to rev-vdW-DF2, so their agreement shows little, and RPBE has no dispersion, so it binds large fragments too weakly. A star marks what is adsorbed. Each fragment is alone in its cell on a clean face, where a film that grows is crowded and rough. Energies are electronic, with no zero-point energy unless they say so. The slab is Ir96, with its lowest 64 atoms held, in a cell of 1.03 nm² by 30 Å, with a dipole correction. Its k-mesh is 2×2 shifted for structures and 3×3 shifted for energies, which are extrapolated from a Gaussian smearing of 0.2 eV. Each energy had a search for lower electronic states. rev-vdW-DF2's also tested for a magnet, and the other methods have spin only where it found one. Free molecules and solids were relaxed in rev-vdW-DF2 too, in cells and meshes of their own, and each method has one cutoff for them and the slab. Atoms count as bonded within 1.22 times the sum of their covalent radii plus 0.1 Å, and hollows of different stacking aren't told apart. Wavenumbers are with the slab held still, so by the reduced mass the stretch of a bond to one of its atoms is too low, by up to about half where that atom is much the lighter.", "search": "The learned potential PET-MAD relaxed 112 starts, which were made by docking it at random sites. It then tried 96 changes to the lowest. Another learned potential relaxed 144 more starts. DFT relaxed 5 of the proposed structures.", "known_errors": ["Against 9 binding energies of H, O and small molecules on Ru, Rh and Ir, derived from measurements, the mean absolute error was 0.33 eV (29% of the mean size) in rev-vdW-DF2, 0.49 (43%) in r²SCAN+rVV10, 0.33 (29%) in optB88-vdW and 0.29 (25%) in RPBE. In rev-vdW-DF2, all of them were too strong. RPBE's error is mostly that of NH₃ and two alkanes, which it binds too weakly or not at all. In rev-vdW-DF2, 7 differences between them of over 0.2 eV (0.61 on average) were 25% off, and 100% had the right sign. So rev-vdW-DF2 missed our pass mark (0.2 eV and 25%, with differences under 50% off and 85% right in sign). Trends between faces are barely tested. No measured case had a halogen, a precursor or a large ligand, or was on Mo or a compound.", "A random 75 early fragments were searched again, about three times as hard and from another seed. In rev-vdW-DF2 that found a state over 0.1 eV lower (3% of a mean formation energy) in 6 of them, by at most 0.8 eV. The larger ones among them had had about 50 to 65 starts on PET-MAD, where later ones have 112."], "first_starts_that_became_something_else_on_PET-MAD": {"BN(C(CH3)(NCH3))(CH3)* + H*": 54, "cyclo[BHN(CH3)C(CH3)N(CH3)]*": 2, "BH2N(C(CH2)(NCH3))(CH3)*": 1, "BN(C(CH3)(NHCH3))(CH3)*": 1, "others": 2}, "formation_energy_eV": {"reaction": "BH3(g) + 2 NH3(g) + 4 CH4(g) → BHN(C(CH3)(NCH3))(CH3)* + 7.5 H2(g)", "rev-vdW-DF2": 0.47, "r²SCAN+rVV10": 0.59, "optB88-vdW": 0.64, "RPBE": 3.41, "range": "2.94 eV, 230% of their mean size (0.17 eV without RPBE)", "signs": "agree"}, "in_rev-vdW-DF2": {"bonded": "B to 3 Ir; H to 1 Ir; N to 1 Ir (×2); C to 1 Ir", "bonds_to_the_slab_Å": {"B1–Ir(s)": [2.04, 2.17, 2.17], "H2–Ir(s)": [1.72], "N3–Ir(s)": [2.16], "C8–Ir(s)": [2.18], "N13–Ir(s)": [2.02]}, "own_bonds_Å": {"B1–H2": 1.47, "B1–N3": 1.49, "N3–C4": 1.48, "N3–C8": 1.52, "C8–C9": 1.52, "C8–N13": 1.42, "N13–C14": 1.45}, "bader_charge_e": -0.01, "bader_charges_e": {"B1": 1.03, "N3": -1.28, "C4": 0.3, "C8": 0.51, "C9": 0.02, "N13": -0.92, "C14": 0.33}, "work_function_eV": {"clean": 5.75, "with_it": 4.32}, "d_band_centre_of_the_bonded_atoms_when_clean_eV": -2.13, "largest_move_of_a_slab_atom_Å": 0.17, "wavenumbers_cm-1": "87 135 142 158 198 220 247 276 286 298 317 352 372 406 490 522 584 588 629 673 792 822 909 1007 1029 1046 1073 1084 1104 1131 1188 1220 1346 1377 1382 1405 1412 1419 1428 1433 1440 1723 2831 2911 2939 2943 3006 3013 3023 3038 3039", "poses_and_their_eV_above_it_on_the_structures_mesh": [["B to 3 Ir; H to 1 Ir; N to 1 Ir (×2); C to 1 Ir", 0.0], ["B to 3 Ir; H to 1 Ir; N to 1 Ir; C to 1 Ir; N to 2 Ir", 0.05], ["B to 2 Ir; N to 1 Ir; C to 1 Ir; N to 2 Ir", 0.17], ["B to 3 Ir; N to 1 Ir (×2)", 0.31]], "structure_Å": "B1 0.00 0.00 1.39; H2 0.03 1.41 1.81; N3 1.01 -0.85 2.06; C4 1.93 -0.33 3.09; H5 2.10 0.74 2.90; H6 1.47 -0.45 4.09; H7 2.88 -0.86 3.04; C8 0.81 -2.36 2.09; C9 -0.13 -2.76 3.21; H10 -1.08 -2.23 3.08; H11 0.28 -2.50 4.20; H12 -0.34 -3.84 3.19; N13 2.10 -2.97 2.04; C14 2.40 -4.04 2.97; H15 1.79 -4.95 2.78; H16 3.46 -4.32 2.86; H17 2.22 -3.71 4.01; Ir(s) 1.54 -0.61 -0.01; Ir(s) 0.09 1.77 0.13; Ir(s) -1.39 -0.64 0.04; Ir(s) 0.07 -2.95 0.12; Ir(s) 2.83 -3.01 0.16"}, "doubts": ["Some of these results are doubtful; see the notes after them."], "notes_on_the_results": {"doubts": ["In DFT 1 of its 5 starts didn't stay whole, and the lowest of those became BN(C(CH3)(NCH3))(CH3)* + H*, so this minimum may be a high and short-lived one, whose energy is no guide to how strongly the face binds it."]}, "run_times": ["a search for a fragment's poses with the learned potential PET-MAD (113 atoms): 1,502 s on 16 vCPUs (Intel Xeon).", "relaxations with a learned potential, and not DFT (113 atoms): 27 s on one shared H100.", "rev-vdW-DF2 relaxation of a slab, 6 runs (96 to 113 atoms): 58 to 1,083 s each on 16 vCPUs (AMD EPYC, Intel Xeon).", "rev-vdW-DF2 single point on a slab, with a search for lower electronic states, 4 runs (96 to 113 atoms): 37 to 715 s each on 16 vCPUs (AMD EPYC).", "r²SCAN+rVV10 single point on a slab, with a search for lower electronic states, 2 runs (96 to 113 atoms): 276 to 392 s each on 16 vCPUs (AMD EPYC).", "optB88-vdW single point on a slab, with a search for lower electronic states, 2 runs (96 to 113 atoms): 70 to 224 s each on 16 vCPUs (AMD EPYC, Intel Xeon).", "RPBE single point on a slab, with a search for lower electronic states, 2 runs (96 to 113 atoms): 52 to 358 s each on 16 vCPUs (AMD EPYC, Intel Xeon).", "rev-vdW-DF2 force constants of an adsorbate by finite differences in the DFT code, 3 runs (113 atoms): 929 to 2,046 s each on 16 vCPUs (AMD EPYC, Intel Xeon)."]}